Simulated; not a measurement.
{"subject": "Diffusion of one Re adatom on monolayer 1T-PtSe₂", "series": ["Adatoms on monolayer 1T-PtSe₂, in which the adatom changes", "Re adatoms on free-standing monolayers, in which the monolayer changes"], "substrate": "The cell has Pt₁₆Se₃₂ and one adatom, in 14.74 × 14.74 Å at 60°, and is 18.2 Å high. The sheet is free-standing, with no atom held, and its unstrained r²SCAN+rVV10 lattice constant is 3.684 Å. The clean slab was relaxed in each semilocal method, also from one random shake, which found nothing lower by over 0.02 eV.", "method": {"r²SCAN+rVV10": "Plane-wave PAW in the DFT code, with a cutoff of 570 eV (the middle of a smooth one), 2 × 2 k-points centred on Γ, Gaussian smearing of 0.01 eV extrapolated to zero, and a dipole correction. Spin is collinear, with a free moment. Each site and saddle is converged to 0.03 eV/Å on DFT's own forces, and each saddle's DFT curvature along its path is negative or nearly zero, unless a doubt says otherwise. Forces had an SCF tolerance of 1e-6 eV an atom, which is looser than the default. Each energy had the default, and the program's search for lower electronic states.", "rev-vdW-DF2": "Converged in the same way at its own lattice constant (+0.9%), with a cutoff of 420 eV. Its points began at r²SCAN+rVV10's, and it had no search of its own for other sites or paths.", "PBEsol": "Converged in the same way at its own lattice constant (+0.4%), with a cutoff of 420 eV. Its points began at r²SCAN+rVV10's, and it had no search of its own for other sites or paths.", "HSE06+D3(BJ)": "Single points on r²SCAN+rVV10's structures, at 420 eV, with the search for lower electronic states. D3 has its published weights, under which its coefficients can jump along a path, so the barriers are HSE06's without it. Only each route's highest saddle was repeated.", "search": "The learned potential PET-MAD-S v1.6.0 and then PET-OMat-S v1.0.0, corrected to this case's 38 r²SCAN+rVV10 points, proposed the structures. From 8 unlike places it found 3 sites and traced 27 paths between sites. Exchange with the surface's atoms isn't covered. Every energy here is DFT's, but which sites a saddle joins, and the stability of each point in other directions, rest on that corrected potential.", "left_out": "The energies have no zero-point or thermal part, and no spin–orbit coupling. The cell is neutral, and the surface has no defects but those named."}, "known_errors": ["Against 87 measured barriers on flat faces, mostly of metals, r²SCAN+rVV10's median error is 26% (0.08 eV), more often too high than too low, which misses our mark of 20%. Between cases that share an adatom or a substrate and differ by over 0.1 eV, it has the right order in 169 of 186 pairs, with a mean error of 47% of the mean difference. The measurements have errors too, and those of different laboratories sometimes differ severalfold. Only 9 of them aren't on metals (Ge(001), Si(001), TiO2(110), graphene), and there the median error is 31% (0.09 eV), or 26% in PBEsol.", "Against 26 measured adsorption energies of metal atoms, nearly all on metals, r²SCAN+rVV10's median error is 26% (0.53 eV; always guessing the measured median gives 15%), and it binds too strongly in 21. That misses our mark of 10%.", "A harder search from other starts, begun on another potential, was made for 10 random cases of this sort. It changed 1 of 8 barriers by over 0.03 eV (+0.03 eV), and 1 more had a value in only one of the searches. Rearranged structures are only met by chance, and it met one over 0.1 eV below the usual search's lowest in none of those cases. In one its lowest site was 0.4 eV (15%) higher.", "In 5 random cases on sheets, a wider cell changed barriers by a mean of 0.01 eV (2% of their mean size) and at most 0.02 eV, and adsorption energies by a mean of 0.03 eV (1% of their mean size) and at most 0.08 eV. In 1 case the larger cell gave no barrier."], "meanings": "An adsorption energy is from the clean slab and the free atom, and is negative where the atom binds. A barrier for hopping is the highest saddle on the lowest route that was found from the adatom's lowest site to a copy of it, less that site's energy. A structure counts as rearranged, and not as a site, if an atom of the slab has left its place, or if the adatom lies over 2 Å below where it would touch the slab from above (by covalent radii).", "doubts": ["Some of these results are doubtful; see the notes after them."], "energies_eV": {"adsorption energy": {"r²SCAN+rVV10": -3.238, "rev-vdW-DF2": -3.612, "PBEsol": -4.221, "HSE06+D3(BJ)": -2.822}, "adsorption energy in the rearranged structure": {"r²SCAN+rVV10": -5.133}}, "not_found": ["r²SCAN+rVV10 has no barrier for hopping in the easiest direction, as the paths that were tried lead down into a rearranged structure."], "agreement_between_methods": ["The adsorption energy spans 1.399 eV among these 4 methods, or 40% of their mean size.", "They agree on the sign of each energy that more than one of them gives."], "sites_and_saddles_in_r²SCAN+rVV10": {"lowest site": {"nearest_neighbours_A": "1 Se at 2.39, 2 Se at 2.41, 1 Se at 2.42, 2 Pt at 2.72, 1 Pt at 2.73", "height_over_the_clean_slab's_outermost_atom_A": 0.07, "most_displaced_atom_of_the_slab": "Se, by 0.78 Å", "adatom's_Bader_charge_e": 0.84, "adatom's_Hirshfeld_moment_muB": 0.81, "cell's_moment_muB": 1.0, "highest_filled_and_lowest_empty_level_at_the_sampled_k_points_from_the_vacuum_eV": {"r²SCAN+rVV10": [-5.18, -4.82], "HSE06+D3(BJ)": [-5.37, -4.66]}, "atoms_around_the_adatom_A": "Re 0.00 0.00 0.00; Se -2.07 -1.19 0.11; Se 2.26 -0.71 0.45; Se 0.52 2.31 0.45; Se -0.02 -0.01 -2.42; Pt -0.26 -2.28 -1.46; Pt -2.10 0.92 -1.46; Pt 2.15 1.24 -1.15"}, "other site 1": {"energy_over_the_lowest_site_eV": 0.654, "nearest_neighbours_A": "1 Se at 2.34, 1 Pt at 2.50, 2 Se at 2.53", "height_over_the_clean_slab's_outermost_atom_A": 0.86, "most_displaced_atom_of_the_slab": "Se, by 0.86 Å", "adatom's_Bader_charge_e": 0.64, "adatom's_Hirshfeld_moment_muB": 2.45, "cell's_moment_muB": 3.0, "highest_filled_and_lowest_empty_level_at_the_sampled_k_points_from_the_vacuum_eV": {"r²SCAN+rVV10": [-4.87, -4.55]}, "atoms_around_the_adatom_A": "Re 0.00 0.00 0.00; Se 2.01 1.16 -0.28; Pt -0.57 -0.33 -2.41; Se -0.45 -2.34 -0.84; Se -2.25 0.78 -0.84; Pt 3.32 -0.20 -2.04; Pt 1.49 2.98 -2.04; Se 1.48 -1.22 -3.43; Se -0.32 1.89 -3.43; Se 3.30 -2.36 -0.79; Se -0.39 4.04 -0.79"}, "rearranged structure": {"energy_over_the_lowest_site_eV": -1.896, "nearest_neighbours_A": "1 Se at 2.21, 1 Pt at 2.43, 1 Pt at 2.47, 1 Pt at 2.48", "height_over_the_clean_slab's_outermost_atom_A": -0.21, "most_displaced_atom_of_the_slab": "Se, by 2.00 Å, with its neighbours 1 Re at 2.21 Å", "adatom's_Bader_charge_e": 0.95, "adatom's_Hirshfeld_moment_muB": 0.88, "cell's_moment_muB": 1.0, "highest_filled_and_lowest_empty_level_at_the_sampled_k_points_from_the_vacuum_eV": {"r²SCAN+rVV10": [-5.25, -4.77]}, "atoms_around_the_adatom_A": "Re 0.00 0.00 0.00; Se 0.03 -0.33 2.19; Pt 0.01 2.15 -1.13; Pt -1.87 -1.16 -1.13; Pt 1.87 -1.16 -1.13; Se -1.82 1.00 -2.43; Se 1.83 1.00 -2.43; Se 0.00 -2.20 -2.44; Se -1.84 3.18 0.18; Se 1.85 3.19 0.18; Se -3.69 -0.07 0.19; Se 3.70 -0.07 0.19; Se -1.86 -3.27 0.18; Se 1.87 -3.27 0.18"}}, "clean_surface": {"band_edges_on_a_Γ_centred_3x3_mesh_from_the_vacuum_eV": {"r²SCAN+rVV10": [-5.95, -4.36], "HSE06+D3(BJ)": [-6.08, -4.12]}, "the_same_at_the_k_points_of_the_adatom's_runs,_which_can_miss_the_edges": {"r²SCAN+rVV10": [-5.95, -4.35], "HSE06+D3(BJ)": [-6.08, -4.12]}}, "free_atom": {"moment_muB": {"r²SCAN+rVV10": 5.0, "rev-vdW-DF2": 5.0, "PBEsol": 5.0, "HSE06+D3(BJ)": 5.0}}, "notes_on_the_results": {"doubts": ["The search met a structure in which the atom has gone beneath the surface, or displaced or reacted with its atoms, and which is 1.90 eV lower in r²SCAN+rVV10. So any barriers are those of a metastable adatom, and the barrier to that structure, which wasn't calculated, may be lower."]}, "run_times": ["r²SCAN+rVV10 scan of a sheet's lattice constant in the DFT code (3 atoms): 21 s on 8 vCPUs (AMD EPYC).", "r²SCAN+rVV10 relaxation of a clean slab (48 atoms): 189 s on 16 vCPUs (AMD EPYC).", "search for sites and paths on the learned potential PET-MAD-S v1.6.0 (49 atoms): 180 s on 8 vCPUs (AMD EPYC).", "r²SCAN+rVV10 single points that steer the search in the DFT code, 6 runs (49 atoms): 22 to 27 s each on one H100.", "search for sites and paths on the learned potential PET-OMat-S v1.0.0, corrected to the DFT points so far (49 atoms): 5,657 s on 8 vCPUs (AMD EPYC).", "search for sites and paths on the learned potential PET-OMat-S v1.0.0, corrected to the DFT points so far, 2 runs (49 atoms): 4,311 to 5,860 s each on 16 vCPUs (AMD EPYC).", "r²SCAN+rVV10 points that settle a minimum, and its search for lower states, in the DFT code, 3 runs (49 atoms): 41 to 68 s each on one H100.", "r²SCAN+rVV10 points that settle a saddle, and its search for lower states, in the DFT code, 2 runs (49 atoms): 60 to 144 s each on one H100.", "r²SCAN+rVV10 single point of a clean slab, with the search for lower states, in the DFT code (48 atoms): 529 s on 16 vCPUs (Intel Xeon).", "r²SCAN+rVV10 states of a free atom in the DFT code (1 atoms): 43 s on 8 vCPUs (AMD EPYC).", "r²SCAN+rVV10 single point of a clean slab, for its band edges, in the DFT code (48 atoms): 19 s on 32 vCPUs (Intel Xeon).", "rev-vdW-DF2 scan of a sheet's lattice constant in the DFT code (3 atoms): 20 s on 8 vCPUs (AMD EPYC).", "rev-vdW-DF2 relaxation of a clean slab, 2 runs (48 atoms): 35 to 145 s each on 16 vCPUs (Intel Xeon, Intel Xeon Platinum 8488C).", "rev-vdW-DF2 single point of a clean slab, with the search for lower states, in the DFT code (48 atoms): 95 s on 16 vCPUs (Intel Xeon).", "rev-vdW-DF2 states of a free atom in the DFT code (1 atoms): 17 s on 8 vCPUs (AMD EPYC).", "rev-vdW-DF2 points that settle a minimum, and its search for lower states, in the DFT code (49 atoms): 32 s on one H100.", "PBEsol scan of a sheet's lattice constant in the DFT code (3 atoms): 13 s on 8 vCPUs (AMD EPYC).", "PBEsol relaxation of a clean slab, 2 runs (48 atoms): 21 to 378 s each on 16 vCPUs (AMD EPYC, Intel Xeon).", "PBEsol single point of a clean slab, with the search for lower states, in the DFT code (48 atoms): 104 s on 16 vCPUs (Intel Xeon).", "PBEsol states of a free atom in the DFT code (1 atoms): 11 s on 8 vCPUs (AMD EPYC).", "PBEsol points that settle a minimum, and its search for lower states, in the DFT code (49 atoms): 38 s on one H100.", "HSE06+D3(BJ) single point of a clean slab, with the search for lower states, in the DFT code (48 atoms): 36 s on one H100.", "HSE06+D3(BJ) states of a free atom in the DFT code (1 atoms): 40 s on 8 vCPUs (AMD EPYC 9755).", "HSE06+D3(BJ) single point of a clean slab, for its band edges, in the DFT code (48 atoms): 9 s on one H100.", "HSE06+D3(BJ) single points, with the search for lower states, in the DFT code (49 atoms): 37 s on one H100."]}